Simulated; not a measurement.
{"formula": "Pd4Cu2Au5", "space_group": "C2/m", "property": "Mössbauer parameters", "of": {"nucleus": "197Au"}, "method": {"name": "r²SCAN", "program": "dft", "known_error": "Those of linear gold(I) were 11 to 38% too small, and those of square-planar gold(III) up to 1.9 mm/s off, most of all where the measured one is near zero."}, "notes": ["Spin–orbit coupling is left out, which can move the gradients at and beside Au. In our tests it moved some heavy elements' by next to nothing, and Bi's in Bi₂Se₃ by over half.", "Where the asymmetry is near 1, the signs and Vzz's axis say little."], "caution": "Some of these results are doubtful; see the notes after them.", "structure": {"cell": {"a": 19.094, "b": 2.784, "c": 6.626, "beta": 96.55}, "sites": [["Pd", "4i", 0.2258, 0, 0.8243], ["Pd", "4i", 0.4599, 0, 0.6478], ["Cu", "4i", 0.0852, 0, 0.685], ["Au", "2a", 0, 0, 0], ["Au", "4i", 0.3196, 0, 0.5306], ["Au", "4i", 0.3688, 0, 0.9618]], "relaxed_in": "r²SCAN", "starting_structure": "a calculated one from the Alexandria database"}, "values": {"sites": {"Au1": {"isomer_shift_mm_per_s": null, "quadrupole_splitting_mm_per_s": 0.7, "Vzz_1e21_V_per_m2": 6.64, "asymmetry": 0.09, "Vzz_axis": "at 73° to its shortest bond (to Pd)"}, "Au2": {"isomer_shift_mm_per_s": null, "quadrupole_splitting_mm_per_s": -0.22, "Vzz_1e21_V_per_m2": -1.86, "asymmetry": 0.84, "Vzz_axis": "along b (towards a neighbouring Au)"}, "Au3": {"isomer_shift_mm_per_s": null, "quadrupole_splitting_mm_per_s": 0.89, "Vzz_1e21_V_per_m2": 8.09, "asymmetry": 0.46, "Vzz_axis": "towards a neighbouring Au"}}}, "ground_state": {"method": "r²SCAN", "program": "dft", "energy_above_hull_meV_per_atom": 98, "magnetic_order": "none"}, "notes_on_the_results": {"notes": ["The parameters are for atoms at rest. Velocities are for the γ ray of 77.3 keV. The splitting has the sign of eQVzz, for the ground level's tabulated quadrupole moment Q of +547 mb (Stone, IAEA, INDC(NDS)-0833, 2021). A site's number counts its element's sites in the structure's order.", "At Au1 the isomer shift comes out as +0.61 mm/s.", "At Au2 the isomer shift comes out as +0.58 mm/s.", "At Au2, a coarser mesh of k-points changes the quadrupole splitting by 0.01 mm/s.", "At Au3 the isomer shift comes out as +0.52 mm/s.", "By Löwdin's projections in the DFT code, Au1's d orbitals hold 9.73 electrons, and dxy + dx²−y² − (dxz + dyz)/2 − dz² is −0.02, with z along the axis of Vzz; Au2's d orbitals hold 9.76 electrons, and dxy + dx²−y² − (dxz + dyz)/2 − dz² is +0.01, with z along the axis of Vzz; Au3's d orbitals hold 9.75 electrons, and dxy + dx²−y² − (dxz + dyz)/2 − dz² is −0.02, with z along the axis of Vzz. These counts move charge from anions to cations, so they compare only between sites with like neighbours, and to about 0.03 electron. A positive imbalance makes Vzz more positive, but uneven p orbitals, which aren't counted, often outweigh it.", "The isomer shift is against a source in Pt, from the density at the nucleus by a straight line that is fitted to the measured shifts of 12 sites. It misses those by nearly a fifth of their range, so the shift isn't given as a value."]}, "run_times": {"this_property": ["r²SCAN single point with electric field gradients (11 atoms, 1,260 k-points): 68 s on 16 vCPUs (Intel Xeon).", "r²SCAN single point with electric field gradients on a coarser k-mesh as a check (11 atoms, 576 k-points): 2.0 min on 4 vCPUs (Intel Xeon).", "r²SCAN single point (11 atoms, 576 k-points): 43 s on 16 vCPUs (Intel Xeon).", "Together these used 38 vCPU-minutes."]}}